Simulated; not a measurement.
{"formula": "Rb2CdU3S8", "space_group": "R3m", "property": "band gap", "method": {"name": "HSE06, without phonons or spin–orbit coupling", "program": "dft", "known_error": "We have no test on such magnets, and in our tests on four magnetic dioxides of actinides HSE06 missed the measured gap by 0.3 eV on average."}, "notes": ["Spin–orbit coupling, which is left out, splits a partly filled f shell, and may change this gap markedly.", "Coordinates of k are in the reciprocal axes of the conventional cell.", "The remaining notes are on the crystal's structure and ground state.", "A partly filled 5f shell has several states in r²SCAN, and a calculation can end in one that is up to 0.1 eV per atom above the lowest, with another gap and another ranking of the magnetic orders.", "The ground state's moments on uranium are the spins alone, without the orbital moments that spin–orbit coupling brings. The real moments on uranium, and their order, may be quite different, or they may vanish.", "r²SCAN puts the filled 5f levels of uranium too high and the empty ones too low, so the real gap may be much wider than r²SCAN's.", "r²SCAN+rVV10 can choose the wrong magnetic order, or give one to a crystal that really has none."], "caution": "The crystal's structure or ground state is in some doubt; see the notes after the results.", "structure": {"cell": {"a": 7.997, "c": 24.281}, "sites": [["Rb", "3a", 0, 0, 0], ["Rb", "3a", 0, 0, 0.3499], ["Cd", "3a", 0, 0, 0.5105], ["U", "9b", 0.1653, 0.8347, 0.8315], ["S", "3a", 0, 0, 0.2215], ["S", "3a", 0, 0, 0.7722], ["S", "9b", 0.163, 0.837, 0.1064], ["S", "9b", 0.1728, 0.8272, 0.5602]], "relaxed_in": "r²SCAN+rVV10", "starting_structure": "a calculated one from the Alexandria database"}, "values": {"band_gap_eV": 2.16, "gap_type": "direct", "valence_top_at": "Γ", "conduction_bottom_at": "Γ", "least_direct_gap_eV": 2.16, "band_gap_with_spin_orbit_eV": null}, "ground_state": {"method": "r²SCAN+rVV10", "program": "dft", "energy_above_hull_meV_per_atom": 51, "band_gap_eV": 0.37, "band_gap_with_spin_orbit_eV": 0.3, "magnetic_order": "ferromagnetic", "kind_of_order_is_decided_in_this_method": false}, "notes_on_the_results": {"notes": ["Both edges belong to the majority spin.", "The valence bands are as high at the zone-boundary point k = (0, 0, 1.5), to within 0.01 eV.", "HSE06 with spin–orbit coupling isn't set up here for magnets. The change that the coupling makes in r²SCAN+rVV10 would leave a gap of 2.10 eV, but what it does to this partly filled shell there needn't hold in HSE06.", "The remaining notes are on the crystal's structure and ground state.", "The magnetic order is undecided, since the lowest states are too close to rank with confidence."]}, "run_times": {"this_property": ["HSE06 single point with band energies, 2 runs (14 atoms, 16 k-points, bands at 4 k-points, spin-polarised): 10 to 19 min each on 16 vCPUs (Intel Xeon).", "PBEsol+U single point, 2 runs (14 atoms, 2×2×2 k-mesh, spin-polarised): 33 s to 4.7 min each on 4 vCPUs (Intel Xeon).", "PBEsol+U search for the lowest filling of the orbitals (14 atoms, 2×2×2 k-mesh, spin-polarised, light settings): 9.3 min on 4 vCPUs (Intel Xeon).", "Together these used 8.8 vCPU-hours."]}}